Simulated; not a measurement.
{"material": "amorphous Al₅₅Hf₄₅ oxynitride with 24% N", "family": "amorphous high-κ oxides", "design": {"base": "Al", "second": "Hf", "second_percent": 45, "third": null, "third_percent": 0, "fourth": null, "fourth_percent": 0, "nitrogen": 24}, "nominal_atomic_percent": {"Al": 21.65, "Hf": 17.72, "N": 14.55, "O": 46.08}, "method": "One cell of this glass, which learned potentials quenched from the melt and DFT then relaxed. One cell's values scatter about the glass's. Springs kept the hot anions from pairing. So fast a quench leaves more disorder than a real glass has, and the composition may really crystallise or unmix. VASP then calculated the cells in r²SCAN+rVV10 at one k-point, without spin. A cell counts as relaxed if no force is over 0.15 eV/Å. A learned potential proposes how the ions follow a strain or a field, and directions in which it slides are pinned. That can leave one cell's modulus a fifth too high. The moduli are Voigt's averages, an upper bound. Neighbours are counted within 1.32 times the cation's usual distance to its three nearest anions, and their means are over the cations. The mean bond length averages each kind of bond's median. The formation energy is from the elements' crystals and molecules, whose runs had their own cutoff and k-meshes, with no correction. The electrons' responses are plain r²SCAN's. The spectrum is of independent electrons on a finer mesh, with the empty bands raised by HSE06's shift. Tauc's line is fitted where α is 30,000 to 200,000 per cm, and no gap is given where it ends well below the cells' lowest transitions. The index is at 633 nm, from ε∞ in a finite field, with that spectrum's dispersion.", "check_against_measurements": {"summary": "Against measurements on dense films and bulk glasses of oxides and oxynitrides, this method's mean error, and its root-mean-square error in a change, were: density 1% low and 5% (45 cases); Young's modulus 18% low and 21% (29 cases); index 1% high and 3% (34 cases); dielectric constant κ 3% low and 37% (76 cases); Tauc gap 13% low and 23% (31 cases, and 1 with no value). Over amorphous materials of all sorts, they were 1% high and 2% for 50 bond lengths, and 1% high and 13% for 53 coordination numbers. No formation energy or thermal conductivity was compared.", "properties": {"density": {"bar": "met", "least_change_taken_as_resolved": "12%"}, "Young's modulus": {"bar": "missed, with an error in a change of 21% (23% among films), against a bar of 11% and 64% for predicting no change", "least_change_taken_as_resolved": "26%"}, "refractive index": {"bar": "missed, with an error in a change of 4.1% among films, against a bar of 3.5% and 19% for predicting no change", "least_change_taken_as_resolved": "7%"}, "dielectric constant κ": {"bar": "missed, with an error in a change of 37% (45% among films), against a bar of 15% and 90% for predicting no change", "least_change_taken_as_resolved": "57%"}, "Tauc gap": {"bar": "missed, with an error in a change of 23%, against a bar of 9% and 39% for predicting no change", "least_change_taken_as_resolved": "26%"}, "mean bond length": {"bar": "missed, with an error in a change of 2.7% among films, against a bar of 2% and 22% for predicting no change", "least_change_taken_as_resolved": "4%"}, "mean coordination number": {"bar": "missed, with an error in a change of 13% (15% among films), against a bar of 10% and 69% for predicting no change", "least_change_taken_as_resolved": "17%"}}}, "atoms_in_the_cell": {"Al": 23, "Hf": 18, "N": 15, "O": 48}, "density_g_per_cm3": 6.584, "youngs_modulus_gpa": 161.713, "mean_coordination": 5.122, "mean_bond_length_angstrom": 1.984, "formation_energy_ev_per_atom": -2.929, "bulk_modulus_gpa": 107.231, "shear_modulus_gpa": 64.755, "failures": [], "structure_from_the_learned_potential": {"cubic_cell_side_angstrom": 10.706, "positions_angstrom": {"Al": [[10.083, 9.184, 1.454], [7.203, 8.544, 1.287], [7.965, 7.676, 3.636], [7.052, 6.637, 6.452], [0.344, 1.52, 0.574], [0.336, 6.186, 1.334], [8.945, 4.751, 4.99], [3.978, 3.8, 7.811], [8.67, 0.058, 3.545], [9.921, 2.711, 2.982], [2.718, 2.226, 5.918], [0.087, 3.909, 6.891], [1.632, 2.295, 8.752], [2.187, 3.766, 2.056], [5.268, 1.412, 6.063], [1.051, 5.128, 4.091], [4.188, 7.844, 10.608], [6.122, 5.551, 9.07], [6.331, 9.615, 9.626], [5.681, 1.042, 3.312], [5.394, 3.482, 1.602], [5.461, 8.953, 5.116], [7.798, 1.759, 1.17]], "Hf": [[3.781, 10.248, 8.05], [1.184, 8.233, 4.323], [3.886, 9.194, 2.298], [7.901, 5.061, 2.07], [3.468, 0.881, 0.325], [5.694, 4.018, 4.859], [8.467, 9.154, 6.657], [3.564, 7.312, 7.617], [9.315, 0.667, 9.417], [4.307, 6.062, 3.104], [1.463, 0.59, 3.17], [10.702, 6.921, 6.891], [9.308, 3.919, 9.859], [8.153, 1.67, 6.569], [3.135, 5.225, 10.218], [1.353, 8.789, 9.95], [6.269, 2.057, 9.486], [9.046, 7.208, 9.507]], "N": [[10.549, 7.682, 0.424], [8.469, 9.171, 2.53], [7.174, 3.486, 0.804], [2.891, 9.579, 0.514], [0.014, 2.325, 9.646], [7.521, 0.613, 10.439], [0.012, 5.249, 5.58], [1.919, 1.871, 1.461], [10.549, 10.465, 0.144], [7.134, 8.125, 5.258], [8.665, 7.098, 7.332], [4.356, 3.119, 6.154], [10.225, 1.033, 3.482], [2.598, 7.136, 9.73], [1.503, 2.848, 7.058]], "O": [[9.395, 0.241, 7.502], [5.165, 2.699, 3.235], [2.63, 9.604, 3.895], [7.35, 0.997, 2.697], [6.735, 2.242, 5.246], [3.616, 0.77, 6.536], [4.76, 5.784, 5.016], [7.17, 6.985, 2.061], [5.939, 4.91, 2.829], [7.848, 5.526, 9.518], [5.745, 6.491, 7.624], [7.734, 8.455, 10.3], [3.001, 3.303, 9.346], [5.024, 6.143, 10.323], [4.981, 2.229, 0.388], [8.271, 0.029, 5.27], [8.58, 3.714, 3.511], [5.573, 8.956, 0.781], [4.485, 0.378, 2.176], [2.423, 0.752, 9.196], [3.628, 7.239, 1.597], [4.444, 8.854, 6.529], [1.98, 7.273, 6.048], [2.281, 1.861, 4.317], [0.843, 6.63, 3.089], [9.53, 2.334, 1.235], [4.795, 8.59, 9.066], [5.033, 0.313, 9.518], [3.295, 5.37, 8.008], [0.478, 9.349, 2.815], [2.71, 4.834, 3.548], [10.573, 8.202, 8.535], [10.36, 4.948, 8.407], [10.311, 8.434, 5.54], [5.552, 3.899, 8.731], [4.873, 8.063, 3.678], [0.542, 3.845, 2.984], [3.844, 4.362, 1.38], [2.279, 9.029, 8.07], [6.292, 1.339, 7.521], [8.81, 6.141, 3.751], [7.316, 5.031, 5.702], [1.518, 4.973, 0.792], [5.45, 0.044, 4.76], [9.555, 5.213, 0.854], [7.175, 9.547, 8.04], [9.306, 3.221, 6.143], [8.239, 2.577, 8.702]]}}, "structure_relaxed_by_dft": {"cubic_cell_side_angstrom": 10.666, "positions_angstrom": {"Al": [[10.031, 9.143, 1.466], [7.178, 8.491, 1.324], [7.95, 7.663, 3.674], [7.076, 6.634, 6.463], [0.244, 1.54, 0.484], [0.341, 6.182, 1.365], [8.932, 4.722, 5.004], [3.687, 3.692, 7.695], [8.638, 0.072, 3.531], [9.886, 2.741, 2.925], [2.679, 2.171, 5.78], [0.114, 3.91, 6.935], [1.552, 2.18, 8.697], [2.147, 3.768, 2.041], [5.227, 1.412, 6.008], [1.069, 5.137, 4.112], [4.387, 7.671, 10.525], [6.081, 5.397, 8.945], [6.369, 9.649, 9.702], [5.665, 1.05, 3.26], [5.365, 3.51, 1.586], [5.49, 8.938, 5.082], [7.742, 1.781, 1.165]], "Hf": [[3.82, 10.19, 7.97], [1.221, 8.222, 4.353], [3.878, 9.196, 2.267], [7.867, 5.081, 2.091], [3.381, 0.959, 0.292], [5.68, 4.013, 4.842], [8.636, 9.157, 6.654], [3.6, 7.248, 7.564], [9.113, 0.421, 9.323], [4.292, 6.062, 3.096], [1.438, 0.523, 2.992], [0.059, 6.857, 6.973], [9.163, 3.807, 9.872], [8.126, 1.655, 6.578], [3.101, 5.168, 10.167], [1.409, 8.791, 9.935], [6.145, 2.042, 9.417], [9.076, 7.044, 9.548]], "N": [[10.591, 7.68, 0.445], [8.421, 9.135, 2.547], [7.146, 3.511, 0.76], [2.604, 9.735, 0.765], [10.57, 2.267, 9.491], [7.389, 0.59, 10.482], [0.023, 5.237, 5.597], [1.828, 1.952, 1.375], [10.392, 10.44, 0.165], [7.165, 8.135, 5.306], [8.665, 7.096, 7.355], [4.296, 3.086, 6.047], [10.176, 1.037, 3.331], [2.716, 7.152, 9.715], [1.635, 2.924, 7.044]], "O": [[9.564, 0.325, 7.351], [5.142, 2.699, 3.211], [2.629, 9.585, 3.877], [7.345, 1.042, 2.708], [6.725, 2.268, 5.271], [3.556, 0.747, 6.462], [4.744, 5.783, 5.004], [7.082, 6.969, 2.152], [5.915, 4.89, 2.807], [7.801, 5.372, 9.338], [5.712, 6.443, 7.574], [7.742, 8.278, 10.336], [2.907, 3.185, 9.369], [5.076, 6.003, 10.26], [4.921, 2.286, 0.385], [8.245, 0.021, 5.252], [8.539, 3.71, 3.508], [5.564, 8.921, 0.753], [4.539, 0.389, 2.08], [2.336, 0.628, 9.138], [3.723, 7.251, 1.537], [4.508, 8.821, 6.51], [2.013, 7.202, 6.044], [2.194, 1.816, 4.194], [0.884, 6.632, 3.103], [9.466, 2.471, 1.153], [4.913, 8.578, 9.031], [4.941, 0.326, 9.518], [3.189, 5.324, 7.992], [0.408, 9.283, 2.877], [2.709, 4.802, 3.552], [10.519, 8.22, 8.561], [10.361, 5.005, 8.42], [10.341, 8.43, 5.618], [5.382, 3.801, 8.6], [4.863, 8.05, 3.679], [0.494, 3.926, 2.945], [3.809, 4.389, 1.378], [2.337, 8.943, 8.022], [6.183, 1.192, 7.478], [8.812, 6.127, 3.746], [7.31, 5.032, 5.694], [1.484, 4.977, 0.764], [5.44, 0.059, 4.708], [9.437, 5.35, 0.746], [7.602, 9.741, 8.314], [9.301, 3.208, 6.177], [8.105, 2.463, 8.658]]}}, "run_times": ["melt and quench on the learned potential PET-MAD-S 1.6 (with VASP's single points, to correct its pressure), 6 runs (97 to 104 atoms): 5,265 to 9,184 s each on 4 vCPUs (AMD EPYC).", "r²SCAN+rVV10 relaxation in VASP, 6 runs (97 to 104 atoms): 260 to 743 s each on 16 vCPUs (AMD EPYC, Intel Xeon).", "r²SCAN response to a field in VASP, 4 runs (97 to 104 atoms): 1,126 to 1,671 s each on 16 vCPUs (AMD EPYC).", "r²SCAN+rVV10 force constants in VASP, 4 runs (97 to 104 atoms): 558 to 702 s each on 16 vCPUs (AMD EPYC, Intel Xeon).", "r²SCAN+rVV10 elastic constants in VASP, 6 runs (97 to 104 atoms): 669 to 2,285 s each on 16 vCPUs (AMD EPYC, Intel Xeon).", "HSE06 levels in VASP, 4 runs (97 to 104 atoms): 157 to 219 s each on 16 vCPUs (AMD EPYC).", "r²SCAN optical spectrum in VASP, 4 runs (97 to 104 atoms): 465 to 755 s each on 16 vCPUs (AMD EPYC, Intel Xeon)."]}